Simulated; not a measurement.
{"formula": "SrCa2Zn4", "space_group": "Immm", "property": "surface energy and work function", "of": {"face": "(1 0 1)", "terminations": ["Sr, with Ca at 0.77 Å beneath it as cut", "Ca, with Zn at 0.72 Å beneath it as cut"]}, "method": {"name": "r²SCAN on a slab", "program": "dft", "known_error": "In our r²SCAN tests, work functions were 0.2 eV too low on average and up to 0.7 (37 faces of 16 crystals), and five elements' mean surface energies within 21% of measurement; compounds' are untested."}, "notes": ["The surface stress is rough: in our test on one face of a metal, it went from 0.8 to 1.9 N/m with the mesh and the thickness.", "The cut breaks 13.8 Ca–Zn (3.11 to 3.22 Å), 13.8 Sr–Zn (3.34 to 3.37 Å) and 4.6 Ca–Ca (3.89 Å) bonds per nm², for the two new faces together.", "The slab's two sides differ, so its energy and stress are their means, and any pair of numbers is in the order of the terminations.", "The slab is bare and stoichiometric. A learned potential (PET-OMat) chose its cut and starting positions, from which r²SCAN relaxed it, with its middle held. A reconstruction may have been missed, and no other thickness was tried."], "structure": {"cell": {"a": 4.232, "b": 4.474, "c": 19.035}, "sites": [["Sr", "2a", 0, 0, 0], ["Ca", "4j", 0.5, 0, 0.3124], ["Zn", "4i", 0, 0, 0.432], ["Zn", "4j", 0.5, 0, 0.1378]], "relaxed_in": "r²SCAN", "starting_structure": "a calculated one from the Alexandria database", "slab": {"atoms": 28, "thickness_A": 16.5, "surface_cell": {"a": 4.47, "b": 10.0, "gamma": 102.9}}}, "values": {"mean_surface_energy_J_per_m2": 0.73, "work_function_eV": [2.43, 2.96], "mean_tensile_surface_stress_averaged_over_directions_N_per_m": 0.5, "outer_atoms_move_out_from_slab_middle_A": [{"Sr": -0.1}, {"Ca": -0.24}]}, "ground_state": {"method": "r²SCAN", "program": "dft", "energy_above_hull_meV_per_atom": 28, "magnetic_order": "none"}, "notes_on_the_results": {"notes": ["Another cut of this face gives 0.72 J/m²."]}, "run_times": {"this_property": ["The learned potential PET-OMat, first guess at the structure, which DFT may not use (7 atoms): 9 s on 4 vCPUs (AMD EPYC).", "The learned potential PET-OMat, screening and relaxations of candidate slabs, 3 runs (at most 112 atoms): from 53 s (1 face) to 2.2 min (14 faces) on 16 vCPUs, summing to 4.1 min.", "r²SCAN relaxation in a fixed cell (14 atoms, 81 k-points, cell with vacuum, 4 steps): 27 s on 4 vCPUs (AMD EPYC 9R45).", "r²SCAN relaxation in a fixed cell, 5 runs (cell with vacuum, 4 steps): from 53 s to 2.4 min (both of those: 28 atoms, 36 k-points) on 16 vCPUs, summing to 6.6 min.", "r²SCAN single point, 2 runs: 45 s (14 atoms, 169 k-points, cell with vacuum) and 1.8 min (7 atoms, 1,183 k-points) on 4 vCPUs.", "r²SCAN single point, 9 runs: from 21 s (7 atoms, 1,248 k-points) to 2.5 min (28 atoms, 78 k-points, cell with vacuum) on 16 vCPUs, summing to 10 min.", "Together these used 5.8 vCPU-hours.", "These runs were for 6 cuts of its faces together."]}}